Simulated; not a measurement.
{"formula": "V4C3S", "space_group": "P6_3/mmc", "property": "orbital make-up of the electronic states", "method": {"name": "r²SCAN, with Löwdin's projections of the states", "program": "our DFT code", "known_error": "In our tests on 61 crystals, our DFT code and VASP agreed within 0.05 eV on a centre and 1 point on a share nine times in ten, but another choice of orbitals often changes a share by 10 to 60% of itself, and typically moves a centre by 0.1 eV, or by 0.3 for an early metal's d and 0.7 for a metal's p."}, "notes": ["Our DFT code projects the states on free atoms' orbitals, made orthogonal by Löwdin's method, and our own script averages over energy, so counts and shares are approximate.", "A shell's centre is the mean energy of the middle 80% of its filled states, over all its element's atoms, and its marks are the means around their 10% and 90% points. Its count includes its share of the bonds, so a formally empty shell has one too.", "Energies are from the Fermi level, and states are counted down to −17 eV. A shell may have gaps between its marks, so its centre is a mean and needn't be a level. Weight in a distant band can pull a mark far out, and the centre too.", "Densities of states are of both spins, and are converged to about 5%, except beside narrow peaks and in dips. Those at the Fermi level are averaged over about 0.1 eV, so beside a steep edge they take in its tail.", "The rest of the states lies in shells that aren't named, such as most elements' outer s, or in no orbital, as between the atoms. Most metals' empty p shells aren't projected on, so their neighbours' counts and shares take in part of that weight.", "The remaining notes are on the crystal's structure and ground state.", "r²SCAN can give a metal moments that are too large, or that the real one lacks, and can choose the wrong order."], "structure": {"cell": {"a": 2.996, "c": 20.655}, "sites": [["V", "4e", 0, 0, 0.1667], ["V", "4f", "1/3", "2/3", 0.0591], ["C", "2a", 0, 0, 0], ["C", "4f", "1/3", "2/3", 0.6156], ["S", "2c", "1/3", "2/3", 0.25]], "relaxed_in": "r²SCAN", "starting_structure": "a calculated one from the Open Quantum Materials Database"}, "values": {"filled_shells": {"V 3d": {"electrons_per_atom": 3.8, "centre_eV": -3.42, "lower_mark_eV": -8.1, "upper_mark_eV": -0.5}, "C 2p": {"electrons_per_atom": 3.3, "centre_eV": -4.58, "lower_mark_eV": -6.5, "upper_mark_eV": -2.5}, "S 3p": {"electrons_per_atom": 4.6, "centre_eV": -5.64, "lower_mark_eV": -7.9, "upper_mark_eV": -2.6}}, "states_at_the_fermi_level_per_eV_per_atom": 0.37, "mean_states_per_eV_per_atom_in_ranges_from_the_fermi_level": {"−1.5 to 0 eV": 0.41, "−0.3 to 0 eV": 0.39, "0 to 0.3 eV": 0.42, "0 to 1.5 eV": 0.98}, "shares_at_the_fermi_level_percent": {"V 3d": 88, "C 2p": 5, "S 3p": 4, "the rest": 3}, "states_at_the_fermi_level_per_eV_per_atom_of_its_element": {"V 3d": 0.65, "C 2p": 0.053, "S 3p": 0.13}}, "ground_state": {"method": "r²SCAN", "program": "our DFT code", "energy_above_hull_meV_per_atom": 114, "magnetic_order": "antiferromagnetic"}, "notes_on_the_results": {"notes": ["Within 1.5 eV of the Fermi level the density of states, per eV and atom and averaged over about 0.1 eV, is highest (1.49) at +1.05 eV. Within 1.5 eV of the Fermi level it is lowest (0.21) at −1.10 eV."]}, "run_times": {"this_property": ["Our DFT code, r²SCAN single point with density of states (32 atoms, 252 k-points, 1,144-point k-mesh for the density of states, spin-polarised): 97 s on 16 vCPUs (AMD EPYC)."]}}